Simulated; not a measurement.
{"formula": "CaIrPtSi2", "space_group": "P4/nmm", "property": "relaxed structure and formation energy", "method": {"name": "r²SCAN", "program": "our DFT code", "known_error": "On alloys and other crystals with few anions or none in our tests, it missed measured formation enthalpies by 0.05 eV per atom and volumes by 1.5% on average. Its competing phases and elements may have used any of our builds. Put on one zero, their energies agreed within 0.13 meV per atom in nine of ten, but about one magnetic run in fifty ended in another state."}, "notes": ["A learned potential took the relaxation's first steps, and DFT finished it. No distortion of lower symmetry was looked for, except any that an order of spins or orbitals brings, so the crystal may be unstable against one.", "The values with spin–orbit coupling rest on a further run, with no atom moved. All the others leave it out. In our tests on six compounds, our DFT code and VASP differed by 0.01 eV per atom on average in the coupling's effect on the formation energy.", "The hull is built from a list of measured and predicted phases of these elements, in the same method. Most of those were relaxed by a learned potential and then loosely by DFT, which in a few left the potential's cell as it was.", "In our tests the cohesive energies of 22 transition metals missed by 0.4 eV per atom on average, and a compound carries its elements' errors in proportion.", "The states at the Fermi level are averaged over about 0.1 eV.", "A label such as Si1 counts that element's sites, in the structure's order.", "The formation energy is relative to fcc Ca, fcc Ir, fcc Pt and diamond Si.", "Our list of phases has no other structure of this formula, so none was compared."], "structure": {"origin_choice": 2, "cell": {"a": 4.122, "c": 9.995}, "sites": [["Ca", "2c", 0.25, 0.25, 0.2499], ["Ir", "2a", 0.75, 0.25, 0], ["Pt", "2c", 0.25, 0.25, 0.6296], ["Si", "2b", 0.75, 0.25, 0.5], ["Si", "2c", 0.25, 0.25, 0.8755]], "relaxed_in": "r²SCAN", "before_relaxation": {"source": "a guess, made by putting other elements into another crystal's structure, and relaxing or resizing it with learned potentials", "space_group": "P4/nmm", "origin_choice": 2, "cell": {"a": 4.129, "c": 9.979}, "sites": [["Ca", "2c", 0.25, 0.25, 0.2516], ["Ir", "2a", 0.75, 0.25, 0], ["Pt", "2c", 0.25, 0.25, 0.6314], ["Si", "2b", 0.75, 0.25, 0.5], ["Si", "2c", 0.25, 0.25, 0.8758]]}}, "values": {"formation_energy_eV_per_atom": -1.032, "energy_above_hull_meV_per_atom": 0, "cohesive_energy_eV_per_atom": 5.88, "band_gap_eV": 0.0, "states_at_fermi_level_per_eV_per_atom": 0.37, "unenhanced_sommerfeld_coefficient_mJ_per_K2_per_mol_of_atoms": 0.88, "density_g_per_cm3": 9.46, "volume_Å3_per_atom": 16.98, "magnetic_order": "none", "formation_energy_with_spin_orbit_eV_per_atom": -1.018, "band_gap_with_spin_orbit_eV": 0.0, "states_at_fermi_level_with_spin_orbit_per_eV_per_atom": 0.39, "dimensions_of_bonding": 3, "is_polar": false, "nearest_neighbours_Å": {"Ir–Si": 2.41, "Pt–Si": 2.43, "Ca–Pt": 3.15}, "neighbours": {"Ca": "4 Pt at 3.15 Å, 8 Si (4 at 3.17 and 4 at 3.24 Å) and 4 Ir at 3.24 Å [1 more Si at 3.74 Å]", "Ir": "4 Si at 2.41 Å, 4 Ir at 2.91 Å and 4 Ca at 3.24 Å", "Pt": "5 Si (4 at 2.43 and 1 at 2.46 Å) and 4 Ca at 3.15 Å", "Si1": "4 Pt at 2.43 Å, 4 Si at 2.91 Å and 4 Ca at 3.24 Å", "Si2": "4 Ir at 2.41 Å, 1 Pt at 2.46 Å and 4 Ca at 3.17 Å [1 more Ca at 3.74 Å]"}, "shortest_distances_of_other_pairs_Å": {"Pt–Pt": 3.9}, "lowest_mixture_of_other_formulas": [{"formula": "Ca2IrPt3Si4", "space_group": "P-4m2", "share_of_atoms": 0.667, "formation_energy_eV_per_atom": -1.023, "structure_is_from": "Alexandria"}, {"formula": "CaIr2Si2", "space_group": "I4/mmm", "share_of_atoms": 0.333, "formation_energy_eV_per_atom": -1.022, "structure_is_by_analogy": true}], "energy_above_that_mixture_meV_per_atom": -10}, "notes_on_the_results": {"notes": ["The relaxed crystal is itself among the listed phases, one built by analogy with a form of YIrPtSi₂.", "No lower state came from starting with parallel spins."]}, "run_times": {"relaxation_and_ground_state": ["The learned potential PET-MAD, first guess at the structure, which DFT may not use (10 atoms): 12 s on 4 vCPUs (AMD EPYC).", "Our DFT code, r²SCAN single point, 5 runs (10 atoms): from 7 s (196 k-points, light settings) to 15 s (576 k-points) on 4 vCPUs (AMD EPYC), summing to 58 s.", "Our DFT code, r²SCAN relaxation (10 atoms, 256 k-points, 6 steps): 9 s on 16 vCPUs (AMD EPYC).", "Our DFT code, r²SCAN single point with band energies (10 atoms, 256 k-points, bands at 144 k-points): 7 s on 16 vCPUs (AMD EPYC).", "Our DFT code, r²SCAN single point with density of states (10 atoms, 147 k-points, 1,176-point k-mesh for the density of states): 14 s on 4 vCPUs (AMD EPYC).", "Our DFT code, r²SCAN+SOC single point with density of states (10 atoms, 147 k-points, 1,176-point k-mesh for the density of states): 22 s on 16 vCPUs (AMD EPYC).", "Together these used 16 vCPU-minutes."]}}